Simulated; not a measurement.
{"formula": "KTl2BiCl6", "space_group": "R3", "property": "band gap", "method": {"name": "HSE06, without phonons or spin–orbit coupling, but for the values that name the coupling", "program": "dft", "known_error": "In our tests on ten halides of Tl or Pb, HSE06 without spin–orbit coupling missed the measured gap by 0.3 eV on average, either way."}, "notes": ["The change that spin–orbit coupling makes to the gap is from HSE06 made self-consistent with it.", "In our tests on five halides of Tl or Pb, HSE06's gap with the coupling was 0.4 to 1.0 eV narrower than the measured one.", "Coordinates of k are in the reciprocal axes of the conventional cell."], "caution": "The crystal's structure or ground state is in some doubt; see the notes after the results.", "values": {"band_gap_eV": 4.48, "gap_type": "direct", "valence_top_at": "zone-boundary point k = (0, 0, 1.5)", "conduction_bottom_at": "zone-boundary point k = (0, 0, 1.5)", "least_direct_gap_eV": 4.48, "band_gap_with_spin_orbit_eV": 3.71, "gap_type_with_spin_orbit": "indirect, but nearly direct", "least_direct_gap_with_spin_orbit_eV": 3.72}, "structure": {"cell": {"a": 7.889, "c": 17.898}, "sites": [["K", "3a", 0, 0, 0], ["Tl", "3a", 0, 0, 0.231], ["Tl", "3a", 0, 0, 0.743], ["Bi", "3a", 0, 0, 0.5118], ["Cl", "9b", 0.027, 0.7484, 0.6067], ["Cl", "9b", 0.0701, 0.3384, 0.1034]], "relaxed_in": "r²SCAN+rVV10", "starting_structure": "a calculated one from the Alexandria database"}, "ground_state": {"method": "r²SCAN+rVV10", "program": "dft", "energy_above_hull_meV_per_atom": 50, "band_gap_eV": 3.93, "band_gap_with_spin_orbit_eV": 3.19, "magnetic_order": "none"}, "notes_on_the_results": {"notes": ["The remaining notes are on the crystal's structure and ground state.", "The crystal's relaxation moved far from the starting structure."]}, "run_times": {"this_property": ["HSE06 single point with band energies, 2 runs (10 atoms): 10 s (16 k-points, bands at 2 k-points) and 23 s (3×3×3 k-mesh, bands at 3 k-points) on 16 vCPUs.", "HSE06+SOC single point with band energies (10 atoms, 16 k-points, bands at 2 k-points): 4.4 min on 16 vCPUs (Intel Xeon).", "Together these used 79 vCPU-minutes."]}}